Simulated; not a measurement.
{"formula": "Y3SbTe2", "space_group": "P-3m1", "property": "Mössbauer parameters", "of": {"nucleus": "121Sb"}, "method": {"name": "r²SCAN+rVV10", "program": "dft", "known_error": "In our tests its isomer shifts missed 16 measured ones by 0.5 mm/s on average, and its quadrupole couplings missed 83 measured ones of various elements, three of them Sb's, by 10% in the median."}, "notes": ["The parameters are for atoms at rest. Velocities are for the γ ray of 37.13 keV. The coupling is eQVzz, for the ground level's tabulated quadrupole moment Q of −543 mb (Stone, IAEA, INDC(NDS)-0833, 2021).", "The isomer shift is against InSb, from the density at the nucleus by a straight line that is fitted to the measured shifts of 16 sites. In our tests that line put InSb itself at +0.47 mm/s, and not at zero. How well it ranks similar crystals hasn't been tested.", "Spin–orbit coupling is left out, which can move the gradients at and beside Sb and Te. In our tests it moved some heavy elements' by next to nothing, and Bi's in Bi₂Se₃ by over half."], "structure": {"cell": {"a": 4.354, "c": 10.658}, "sites": [["Y", "1a", 0, 0, 0], ["Y", "2d", "1/3", "2/3", 0.34], ["Sb", "1b", 0, 0, 0.5], ["Te", "2d", "1/3", "2/3", 0.833]], "relaxed_in": "r²SCAN+rVV10", "starting_structure": "a calculated one from the Open Quantum Materials Database"}, "values": {"sites": {"Sb": {"isomer_shift_mm_per_s": 1.72, "quadrupole_coupling_mm_per_s": -0.77, "Vzz_1e21_V_per_m2": 1.77, "asymmetry": 0, "Vzz_axis": "along c"}}}, "ground_state": {"method": "r²SCAN+rVV10", "program": "dft", "energy_above_hull_meV_per_atom": 14, "magnetic_order": "none"}, "notes_on_the_results": {"notes": ["By Löwdin's projections, Sb's valence shell holds 1.50 s and 4.01 p electrons, of which the p orbital along the axis of Vzz holds 1.34 electrons, and the two across it 1.33 each on average. These counts move charge from anions to cations, so they compare only between sites with like neighbours, and to about 0.03 electron. In our tests an imbalance of under 0.2 electron followed the gradient poorly. In a few test crystals an s electron was worth about −19 mm/s of shift, and a p electron +1.", "The remaining notes are on the crystal's structure and ground state.", "Another structure of this formula, one from Alexandria in space group Immm, lies 9 meV per atom below the crystal."]}, "run_times": {"this_property": ["r²SCAN+rVV10 single point with electric field gradients, 2 runs (6 atoms): 8 s (1,125 k-points) and 14 s (2,888 k-points) on 16 vCPUs (Intel Xeon).", "r²SCAN+rVV10 single point (6 atoms, 605 k-points): 13 s on 4 vCPUs (Intel Xeon).", "Together these used 6.7 vCPU-minutes."]}}